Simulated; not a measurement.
{"formula": "Sc2NiPt2", "space_group": "Immm", "property": "orbital make-up of the electronic states", "method": {"name": "r²SCAN, with Löwdin's projections of the states", "program": "our DFT code", "known_error": "In our tests on 61 crystals, our DFT code and VASP agreed within 0.05 eV on a centre and 1 point on a share nine times in ten, but another choice of orbitals often changes a share by 10 to 60% of itself, and typically moves a centre by 0.1 eV, or by 0.3 for an early metal's d and 0.7 for a metal's p."}, "notes": ["Our DFT code projects the states on free atoms' orbitals, made orthogonal by Löwdin's method, and our own script averages over energy, so counts and shares are approximate.", "A shell's centre is the mean energy of the middle 80% of its filled states, over all its element's atoms, and its marks are the means around their 10% and 90% points. Its count includes its share of the bonds, so a formally empty shell has one too.", "Energies are from the Fermi level, and states are counted down to −12 eV, or −17 for Sc 3d. A shell may have gaps between its marks, so its centre is a mean and needn't be a level. Weight in a distant band can pull a mark far out, and the centre too.", "Densities of states are of both spins, and are converged to about 5%, except beside narrow peaks and in dips. Those at the Fermi level are averaged over about 0.1 eV, so beside a steep edge they take in its tail.", "The rest of the states lies in shells that aren't named, such as most elements' outer s, or in no orbital, as between the atoms. Most metals' empty p shells aren't projected on, so their neighbours' counts and shares take in part of that weight.", "The d shell of Sc is wide enough to take in part of the neighbours' states, so its weight in the filled states and at the Fermi level can be too high.", "These states are calculated without spin–orbit coupling, which would split Pt 5d."], "caution": "The crystal's structure or ground state is in some doubt; see the notes after the results.", "structure": {"cell": {"a": 4.14, "b": 5.482, "c": 7.632}, "sites": [["Sc", "4i", 0, 0, 0.301], ["Ni", "2b", 0, 0.5, 0.5], ["Pt", "4g", 0, 0.2605, 0]], "relaxed_in": "r²SCAN", "starting_structure": "a calculated one from the Alexandria database"}, "values": {"filled_shells": {"Sc 3d": {"electrons_per_atom": 1.8, "centre_eV": -2.78, "lower_mark_eV": -5.2, "upper_mark_eV": -0.3}, "Ni 3d": {"electrons_per_atom": 8.9, "centre_eV": -1.4, "lower_mark_eV": -3.5, "upper_mark_eV": -0.6}, "Pt 5d": {"electrons_per_atom": 9.0, "centre_eV": -4.1, "lower_mark_eV": -5.4, "upper_mark_eV": -2.1}}, "states_at_the_fermi_level_per_eV_per_atom": 0.91, "mean_states_per_eV_per_atom_in_ranges_from_the_fermi_level": {"−1.5 to 0 eV": 1.22, "−0.3 to 0 eV": 0.78, "0 to 0.3 eV": 0.85, "0 to 1.5 eV": 0.87}, "shares_at_the_fermi_level_percent": {"Sc 3d": 39, "Ni 3d": 28, "Pt 5d": 12, "the rest": 21}, "states_at_the_fermi_level_per_eV_per_atom_of_its_element": {"Sc 3d": 0.9, "Ni 3d": 1.25, "Pt 5d": 0.28}}, "ground_state": {"method": "r²SCAN", "program": "our DFT code", "energy_above_hull_meV_per_atom": 105, "magnetic_order": "ferromagnetic", "kind_of_order_is_decided_in_this_method": false}, "notes_on_the_results": {"notes": ["Within 1.5 eV of the Fermi level the density of states, per eV and atom and averaged over about 0.1 eV, is highest (2.34) at −1.10 eV. It stays above half of that from −1.68 to −0.88 eV, which reaches beyond those 1.5 eV. Within 1.5 eV of the Fermi level it is lowest (0.57) at +0.80 eV.", "The remaining notes are on the crystal's structure and ground state.", "The magnetic order is undecided, since the lowest states are too close to rank with confidence. DFT often gives a metal weak moments that the real one lacks, so this one's may not be real."]}, "run_times": {"this_property": ["Our DFT code, r²SCAN single point with density of states, 3 runs (5 atoms, 20×20×20 k-mesh for the density of states, spin-polarised): from 59 s (11×11×11 k-mesh) to 2.3 min (16×16×16 k-mesh) on 16 vCPUs (AMD EPYC), summing to 4.3 min."]}}